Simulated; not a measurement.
{"material": "amorphous Ge₄₂Sb₂₃Se₃₅", "nominal_atomic_percent": {"Ge": 42.0, "Sb": 23.0, "Se": 35.0}, "how_its_cells_were_made": "A learned potential (a NEP) cooled 6 melts of about 100 atoms (starting temperature 1200 K) at 0.7 K/ps, under 0.3 GPa, and another, PET-MAD, annealed them. VASP, in r²SCAN+rVV10 without spin, then relaxed each glass's atoms and volume at 0 K. The melts were cooled under a load, which was chosen to bring six trial glasses near their measured densities. So fast a quench leaves more disorder than a real glass has, and the composition may really crystallise or unmix.", "cell": "Number 5 of 6. One cell's values scatter about the glass's.", "atoms_in_the_cell": {"Ge": 41, "Sb": 22, "Se": 34}, "structure": {"method": "A learned potential's quench, last relaxed in r²SCAN+rVV10 by our DFT code.", "cubic_cell_side_angstrom": 13.944, "positions_angstrom": {"Ge": [[7.84, 4.12, 8.8], [9.25, 10.28, 6.41], [10.41, 11.63, 8.12], [13.55, 11.9, 12.54], [0.73, 12.7, 2.49], [7.72, 1.93, 10.01], [4.57, 6.48, 7.69], [4.5, 9.0, 0.7], [9.92, 3.09, 3.26], [10.19, 9.0, 2.61], [3.57, 13.87, 4.79], [9.59, 4.76, 12.03], [10.99, 5.96, 6.94], [2.99, 10.59, 7.3], [5.94, 4.52, 7.22], [3.99, 11.06, 11.72], [12.34, 11.35, 5.13], [3.46, 12.75, 13.59], [3.26, 3.71, 9.5], [7.19, 10.97, 13.44], [12.37, 3.23, 3.87], [1.59, 1.13, 3.9], [11.0, 6.58, 2.74], [11.1, 3.45, 10.52], [12.0, 6.02, 0.51], [8.09, 0.03, 1.82], [8.3, 8.37, 7.66], [9.34, 8.28, 9.93], [12.77, 6.77, 10.39], [0.02, 3.55, 2.03], [2.6, 11.23, 9.71], [9.03, 13.57, 4.07], [13.39, 4.39, 10.43], [11.5, 13.3, 3.89], [4.49, 10.54, 5.33], [9.74, 0.01, 8.59], [0.61, 3.81, 12.5], [5.65, 1.35, 4.25], [3.88, 2.48, 11.61], [10.24, 4.07, 8.32], [7.91, 11.51, 4.85]], "Sb": [[10.1, 1.04, 11.05], [1.55, 1.28, 12.25], [7.73, 3.57, 13.67], [12.73, 9.81, 1.61], [6.32, 1.36, 12.13], [6.86, 8.27, 11.04], [0.27, 0.88, 9.7], [1.52, 5.73, 2.28], [10.82, 7.19, 12.29], [2.64, 6.89, 5.86], [0.78, 3.39, 8.38], [4.89, 8.12, 4.34], [12.4, 3.42, 13.92], [10.9, 1.85, 7.1], [2.4, 5.6, 13.44], [8.54, 1.91, 5.32], [0.12, 10.37, 10.28], [2.87, 13.8, 9.07], [8.13, 8.44, 13.67], [4.24, 3.57, 3.49], [12.64, 5.72, 4.8], [13.17, 1.06, 5.19]], "Se": [[12.24, 12.79, 1.69], [6.15, 7.36, 1.06], [9.51, 1.89, 1.08], [3.54, 8.83, 12.5], [0.47, 10.84, 4.21], [10.08, 10.64, 10.24], [1.44, 8.81, 7.13], [6.09, 11.97, 6.34], [11.08, 9.28, 5.09], [1.45, 11.37, 0.37], [2.19, 3.34, 5.05], [6.19, 4.78, 4.87], [0.75, 7.97, 11.05], [12.69, 11.89, 7.43], [3.02, 8.67, 2.49], [8.82, 6.64, 6.1], [8.81, 12.64, 13.9], [5.83, 8.55, 7.63], [1.81, 1.95, 1.67], [5.82, 0.7, 1.86], [6.4, 11.17, 11.13], [12.2, 7.62, 8.18], [4.32, 3.88, 13.5], [3.78, 6.01, 9.9], [11.88, 10.09, 13.13], [7.43, 5.38, 10.88], [9.0, 5.22, 2.75], [0.06, 7.35, 0.73], [5.28, 11.31, 0.94], [3.55, 11.86, 3.55], [4.65, 2.62, 7.84], [2.12, 12.98, 6.68], [7.36, 0.17, 8.43], [7.4, 9.91, 3.28]]}}, "density": {"method": "The volume that VASP's r²SCAN+rVV10 gave after the learned potential's quench.", "known_error": "It was about 4% under the measured density in 32 chalcogenide glasses and films.", "g_per_cm3": 5.11}, "thermal_conductivity": {"method": "Calculated by the harmonic theory of Allen and Feldman, in r²SCAN+rVV10 without spin, by our plane-wave PAW DFT code. That relaxed the cell's atoms again at its volume, to 0.003 eV/Å, and found its force constants by perturbation theory, at 300 eV and Γ. They were interpolated to 4×4×4 wavevectors. The long-ranged forces of the Born charges are left out in this cell, and the levels there are smeared by 0.05 eV. A mode's diffusivity sums its couplings to the others by the heat flux, and we gave that sum's delta function a Gaussian's standard deviation of 0.42 meV, which is four spacings of the lower half of the modes. The modes have Bose–Einstein statistics, and the structure is frozen at every temperature. Anharmonicity, the long free paths of sound waves, any electrons' heat and a film's interfaces are left out.", "known_error": "It usually reads low, and it failed its check on changes. For about 35 chalcogenide glasses and films at room temperature, it gave a median of about 0.75 of the measured value, and 0.6 to 1.15 for eight in ten. Most bulk selenides read about 0.7, as did Ge₂Sb₂Te₅, the best-measured film, while one laboratory's films and two Te-rich glasses mostly read high. It followed the changes among bulk Ge–Ga–Se glasses, but among like tellurides it did worse than assuming none. Other temperatures are unchecked, and many such glasses soften or crystallise below 600 K.", "at_300_k_w_per_m_k": 0.176, "along_x_y_and_z_at_300_k_w_per_m_k": [0.176, 0.165, 0.186], "by_temperature_w_per_m_k": {"100 K": 0.16, "150 K": 0.169, "200 K": 0.173, "250 K": 0.175, "300 K": 0.176, "400 K": 0.177, "500 K": 0.177, "600 K": 0.178}, "notes_on_the_results": {"cautions": ["Its response to a field was very uneven, or off by over 10% by the program's estimate, so it was run again without the field."]}}, "run_times": ["r²SCAN+rVV10 relaxation, perturbation theory with a field and Allen–Feldman sums in our DFT code (97 atoms): 831 s on 16 vCPUs (AMD EPYC).", "r²SCAN+rVV10 relaxation, perturbation theory and Allen–Feldman sums in our DFT code (97 atoms): 766 s on 16 vCPUs (AMD EPYC)."]}